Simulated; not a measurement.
{"material": "amorphous SiO₂/largely crystalline HfO₂ with an oxide layer of 50% Mo and 50% Ta", "family": "dipole layers between amorphous silica and largely crystalline hafnia", "design": {"dopant": "Mo", "codopant": "Ta", "share": 50}, "added_cations_1e14_per_cm2": {"Mo": 3.63, "Ta": 3.63}, "method": "Learned potentials made this structure. NEP89 quenched the two films, and PET-MAD relaxed them, and then, with every mass set to 25 u, melted the middle of the stack at 5000 K, held it at 3200 K for 4.5 ps, cooled it to 1400 K in 9 ps and then to 100 K, and relaxed it. r²SCAN at 500 eV (PAW, Γ point, dipole correction) then relaxed it for up to 12 steps, towards 0.12 eV/Å. Atoms tagged 0 stayed where the potentials put them, and those tagged 2 moved as one body. The undoped stacks' and crystalline oxides' values were calculated beforehand in the DFT code, with the same PAW files. A threshold shift is the vacuum step of a blank, which is the same stack with a layer of HfO₂, less this stack's.", "check_against_measurements": "This method missed its check: for six elements, differences between mean shifts were 0.32 V off, where 0.25 was allowed and predicting no change gives 0.44. That supports a large change's direction, and not its size. The other quantities are unchecked. No measured shift was compared for Mo.", "limits": "There is no silicon channel, gate metal or fixed charge, and the layer was put at the interface by hand. The potentials have no explicit long-range electrostatics. PET-MAD's energies favour large dipoles more than r²SCAN's do, so it probably exaggerates differences between layers. The slab's free faces can set its gap. The melt's height is fixed by an assumed volume for each oxide, which the added thickness mostly repeats.", "note": "This is one small glass. Its step scatters from glass to glass by 0.6 to 1.2 V, depending on the layer, so only the mean of many is a prediction. A state's shares are as the DFT code divides it among the atoms, and another division would give other shares.", "zero_of_the_shifts": "The blank only adds HfO₂ to HfO₂, which should shift nothing, yet its vacuum step lies 0.26 ± 0.05 V from that of the stack with no layer, for an unknown cause. So the zero of these shifts is unsure by about that much, and those from the blank were mostly more negative than the measured ones.", "threshold_shift_of_all_cells_V": {"mean": -0.344, "standard_error": 0.074, "cells": 125, "mean_from_the_stack_with_no_layer": -0.078}, "r2SCAN": {"vacuum_step_hafnia_less_silica_eV": -1.907, "slab_gap_eV": 2.613, "highest_filled_state_shares": {"O": 0.95, "Si": 0.0, "Hf": 0.05, "Mo": 0.0, "Ta": 0.0}, "lowest_empty_state_shares": {"O": 0.36, "Si": 0.01, "Hf": 0.0, "Mo": 0.53, "Ta": 0.1}, "threshold_shift_V": -0.037, "largest_force_left_eV_per_angstrom": 0.11, "dopants": {"Mo": {"effective_coordination_number": 4.15, "oxygen_bond_angstrom": 1.797, "share_of_its_oxygens_on_Si": 0.22, "share_of_its_oxygens_on_Hf": 0.33}, "Ta": {"effective_coordination_number": 4.99, "oxygen_bond_angstrom": 1.934, "share_of_its_oxygens_on_Si": 0.33, "share_of_its_oxygens_on_Hf": 0.33}}, "Si_O_Si_bridges": 43, "oxygens_on_one_Si": 10, "O_O_bonds": 0}, "structure_from_the_learned_potentials": {"cell_angstrom": [10.5, 10.5, 30.0], "elements": "O O O O O Si Si O Si Si Si Si O O O O O O Si O O O Si O Si Si O Si Si O O O O O O Si O O O O Si O O O O Si Si Si O O O Si Si Si O O O O O O O Si O O O Si O O Si Si O O Hf Hf O Hf Hf O Hf O O O O O Hf O O O O Hf O O Hf Hf Hf Hf Hf O Hf O O Hf Hf O O O O O O O O Hf O O Hf O Hf O O O O O Hf O O Hf O O O O O Hf O O O O Hf O Hf O O O Hf O Mo O O Ta O O Ta O Ta O Mo O O O O O O Mo O O O O Ta Mo O O O O O O", "tags": "111000101010110100111100010011000101110011101011010100111101110001110000212121122211121111122121111122212111222222222221211111122122211121121222111111111111111111111111111111", "positions_angstrom": [[5.673, 2.558, 9.648], [1.524, 7.596, 10.002], [6.758, 9.182, 11.599], [3.056, 2.138, 5.191], [9.836, 2.84, 7.484], [6.588, 8.017, 8.441], [8.106, 10.157, 11.493], [6.633, 6.939, 7.237], [2.905, 8.229, 9.343], [5.746, 5.693, 6.749], [5.777, 4.47, 11.742], [9.728, 3.36, 5.93], [9.191, 9.678, 10.388], [5.537, 0.395, 17.052], [7.892, 8.933, 8.286], [1.454, 1.461, 11.982], [4.562, 0.267, 6.359], [6.863, 2.815, 7.424], [7.847, 6.428, 10.767], [9.744, 2.846, 11.672], [6.094, 2.938, 12.16], [6.765, 7.272, 9.871], [1.737, 2.535, 6.025], [1.404, 1.349, 7.101], [3.181, 6.99, 6.604], [0.181, 6.981, 9.27], [0.522, 5.616, 8.433], [4.098, 9.515, 7.225], [8.92, 0.255, 14.424], [2.85, 5.752, 12.553], [2.936, 9.624, 8.377], [5.341, 8.984, 8.114], [10.031, 4.957, 6.055], [2.308, 1.05, 14.432], [1.696, 6.51, 6.203], [0.691, 2.509, 10.991], [8.822, 10.11, 12.92], [8.739, 4.417, 13.558], [3.284, 7.019, 8.239], [5.412, 4.876, 8.11], [1.915, 2.188, 13.38], [0.528, 1.794, 9.573], [5.484, 5.431, 13.028], [1.871, 3.975, 6.793], [3.141, 3.182, 12.982], [6.883, 3.196, 5.829], [2.944, 4.304, 11.803], [9.593, 3.066, 13.304], [3.531, 8.483, 6.102], [1.654, 3.858, 10.912], [0.426, 2.668, 5.069], [4.135, 6.3, 13.393], [5.512, 3.273, 8.224], [0.095, 1.511, 8.057], [10.316, 8.305, 8.378], [7.064, 5.001, 10.892], [9.351, 6.535, 10.131], [7.471, 10.386, 15.201], [6.562, 4.777, 5.7], [3.695, 9.587, 15.641], [7.458, 1.052, 10.99], [9.274, 9.484, 8.767], [9.449, 0.382, 7.959], [4.343, 6.039, 6.024], [8.344, 2.953, 5.222], [6.008, 1.783, 11.023], [4.331, 4.441, 10.948], [3.896, 8.589, 10.598], [0.892, 5.282, 6.895], [4.426, 1.811, 5.982], [4.299, 2.592, 7.405], [5.72, 2.302, 5.134], [7.354, 1.856, 24.501], [0.392, 3.014, 20.837], [2.101, 0.712, 24.92], [0.427, 8.19, 20.805], [3.854, 1.863, 24.5], [5.572, 4.248, 21.27], [8.819, 0.216, 19.397], [2.098, 5.966, 24.928], [0.351, 3.116, 22.922], [9.101, 8.406, 24.87], [3.857, 4.254, 19.36], [1.872, 0.327, 17.357], [3.851, 2.865, 20.828], [5.606, 0.712, 24.924], [10.382, 10.374, 15.067], [5.74, 6.976, 20.948], [3.868, 1.53, 19.222], [7.328, 2.845, 20.804], [9.202, 1.721, 20.73], [0.349, 5.641, 23.113], [3.849, 7.116, 24.498], [2.23, 0.38, 19.454], [9.102, 9.774, 23.391], [5.532, 5.499, 19.521], [7.396, 8.107, 20.77], [5.57, 1.704, 21.09], [8.984, 5.316, 19.281], [2.102, 6.987, 21.158], [9.099, 5.964, 24.931], [0.351, 1.859, 24.501], [5.603, 9.777, 23.395], [9.27, 0.944, 17.476], [5.601, 5.968, 24.927], [2.022, 9.55, 21.139], [7.204, 1.484, 19.234], [2.14, 4.262, 21.282], [7.354, 0.391, 23.103], [5.601, 3.154, 24.875], [9.102, 3.151, 24.883], [2.1, 9.78, 23.392], [2.098, 8.407, 24.864], [0.35, 8.367, 22.911], [7.352, 7.113, 24.5], [0.35, 0.394, 23.105], [9.101, 4.523, 23.408], [7.361, 3.114, 22.922], [5.598, 8.408, 24.87], [2.077, 1.727, 21.032], [3.852, 8.368, 22.912], [0.76, 2.706, 16.215], [2.227, 5.581, 19.611], [3.886, 6.785, 19.31], [0.183, 9.535, 19.095], [5.523, 0.32, 19.565], [7.235, 6.75, 18.706], [7.356, 8.363, 22.914], [3.85, 5.64, 23.115], [5.277, 10.225, 13.777], [3.855, 0.394, 23.108], [5.601, 4.528, 23.405], [2.103, 3.154, 24.875], [9.527, 6.433, 17.491], [9.074, 4.232, 21.219], [7.243, 4.295, 19.403], [0.35, 7.115, 24.497], [9.159, 6.989, 20.528], [3.877, 8.149, 20.785], [9.1, 0.707, 24.921], [9.1, 9.484, 21.206], [7.353, 5.64, 23.114], [2.098, 4.527, 23.404], [3.853, 3.116, 22.918], [3.829, 5.042, 16.498], [4.859, 0.664, 11.302], [8.077, 6.867, 12.335], [0.018, 8.092, 17.612], [9.129, 3.786, 17.739], [7.212, 9.475, 19.327], [7.661, 7.172, 16.783], [10.351, 6.439, 14.13], [4.974, 9.386, 12.047], [5.567, 9.516, 21.247], [5.632, 9.899, 15.641], [0.731, 1.96, 19.028], [8.883, 1.87, 14.136], [0.399, 4.567, 19.459], [8.29, 7.833, 14.944], [3.857, 3.414, 16.082], [5.343, 5.433, 17.376], [8.692, 6.288, 14.024], [7.738, 5.643, 15.693], [8.775, 8.764, 17.305], [6.057, 8.254, 16.306], [0.96, 7.194, 19.009], [1.838, 10.173, 15.683], [10.245, 2.448, 17.521], [1.191, 8.355, 16.212], [3.827, 9.534, 19.303], [4.442, 7.843, 13.101], [2.362, 5.374, 17.438], [3.83, 6.105, 14.982], [0.66, 3.164, 13.768]]}, "structure_after_r2SCAN": {"cell_angstrom": [10.5, 10.5, 30.0], "elements": "O O O O O Si Si O Si Si Si Si O O O O O O Si O O O Si O Si Si O Si Si O O O O O O Si O O O O Si O O O O Si Si Si O O O Si Si Si O O O O O O O Si O O O Si O O Si Si O O Hf Hf O Hf Hf O Hf O O O O O Hf O O O O Hf O O Hf Hf Hf Hf Hf O Hf O O Hf Hf O O O O O O O O Hf O O Hf O Hf O O O O O Hf O O Hf O O O O O Hf O O O O Hf O Hf O O O Hf O Mo O O Ta O O Ta O Ta O Mo O O O O O O Mo O O O O Ta Mo O O O O O O", "tags": "111000101010110100111100010011000101110011101011010100111101110001110000212121122211121111122121111122212111222222222221211111122122211121121222111111111111111111111111111111", "positions_angstrom": [[5.69, 2.609, 9.655], [1.524, 7.601, 9.998], [6.754, 9.241, 11.554], [3.056, 2.138, 5.191], [9.836, 2.84, 7.484], [6.588, 8.017, 8.441], [8.097, 10.217, 11.465], [6.633, 6.939, 7.237], [2.9, 8.23, 9.335], [5.746, 5.693, 6.749], [5.766, 4.527, 11.732], [9.728, 3.36, 5.93], [9.181, 9.709, 10.374], [5.482, 0.569, 16.964], [7.892, 8.933, 8.286], [1.426, 1.64, 11.962], [4.562, 0.267, 6.359], [6.863, 2.815, 7.424], [7.855, 6.469, 10.775], [9.728, 3.038, 11.565], [6.044, 2.99, 12.17], [6.757, 7.279, 9.875], [1.737, 2.535, 6.025], [1.404, 1.349, 7.101], [3.181, 6.99, 6.604], [0.184, 6.984, 9.266], [0.522, 5.616, 8.433], [4.098, 9.515, 7.225], [8.887, 0.428, 14.344], [2.853, 5.934, 12.354], [2.936, 9.624, 8.377], [5.341, 8.984, 8.114], [10.031, 4.957, 6.055], [2.272, 1.317, 14.41], [1.696, 6.51, 6.203], [0.681, 2.648, 10.92], [8.817, 10.188, 12.886], [8.677, 4.576, 13.508], [3.284, 7.019, 8.239], [5.412, 4.876, 8.11], [1.881, 2.421, 13.329], [0.529, 1.824, 9.564], [5.433, 5.515, 12.984], [1.871, 3.975, 6.793], [3.112, 3.394, 12.913], [6.883, 3.196, 5.829], [2.943, 4.454, 11.674], [9.558, 3.252, 13.196], [3.531, 8.483, 6.102], [1.663, 3.978, 10.786], [0.426, 2.668, 5.069], [4.09, 6.405, 13.306], [5.512, 3.273, 8.224], [0.095, 1.511, 8.057], [10.316, 8.306, 8.373], [7.104, 5.035, 10.944], [9.357, 6.552, 10.138], [7.443, 10.591, 15.119], [6.562, 4.777, 5.7], [3.672, 9.802, 15.522], [7.459, 1.126, 10.995], [9.273, 9.485, 8.759], [9.449, 0.382, 7.959], [4.343, 6.039, 6.024], [8.344, 2.953, 5.222], [5.999, 1.838, 11.027], [4.36, 4.516, 10.868], [3.897, 8.6, 10.581], [0.892, 5.282, 6.895], [4.426, 1.811, 5.982], [4.299, 2.592, 7.405], [5.72, 2.302, 5.134], [7.212, 2.087, 24.366], [0.265, 3.254, 20.699], [1.96, 0.943, 24.786], [0.302, 8.442, 20.683], [3.712, 2.094, 24.366], [5.431, 4.476, 21.131], [8.648, 0.369, 19.154], [1.957, 6.197, 24.794], [0.209, 3.347, 22.787], [8.96, 8.637, 24.735], [3.712, 4.476, 19.233], [1.788, 0.541, 17.248], [3.716, 3.09, 20.701], [5.464, 0.943, 24.789], [10.345, 10.582, 15.003], [5.624, 7.198, 20.789], [3.73, 1.758, 19.113], [7.216, 3.047, 20.656], [9.13, 1.957, 20.434], [0.207, 5.872, 22.979], [3.707, 7.347, 24.364], [2.084, 0.614, 19.356], [8.96, 10.004, 23.257], [5.4, 5.707, 19.371], [7.259, 8.346, 20.664], [5.448, 1.936, 20.959], [8.837, 5.553, 19.146], [1.965, 7.214, 21.047], [8.957, 6.195, 24.796], [0.209, 2.09, 24.367], [5.461, 10.008, 23.261], [9.22, 1.245, 17.356], [5.459, 6.199, 24.793], [1.898, 9.777, 21.037], [7.064, 1.673, 19.094], [2.012, 4.489, 21.15], [7.212, 0.622, 22.968], [5.459, 3.385, 24.741], [8.96, 3.382, 24.749], [1.959, 10.011, 23.257], [1.956, 8.638, 24.729], [0.209, 8.598, 22.776], [7.21, 7.344, 24.366], [0.209, 0.625, 22.971], [8.959, 4.754, 23.274], [7.219, 3.345, 22.788], [5.456, 8.639, 24.735], [1.926, 1.945, 20.937], [3.71, 8.599, 22.777], [0.608, 3.001, 16.054], [2.097, 5.816, 19.489], [3.757, 7.008, 19.185], [0.127, 9.829, 19.0], [5.374, 0.545, 19.442], [7.132, 6.916, 18.508], [7.214, 8.594, 22.779], [3.708, 5.871, 22.98], [5.266, 10.4, 13.669], [3.713, 0.625, 22.973], [5.46, 4.759, 23.271], [1.961, 3.384, 24.741], [9.488, 6.717, 17.368], [8.927, 4.45, 21.09], [7.109, 4.494, 19.274], [0.208, 7.346, 24.363], [9.024, 7.244, 20.38], [3.744, 8.371, 20.655], [8.958, 0.938, 24.787], [8.942, 9.736, 21.051], [7.211, 5.871, 22.98], [1.957, 4.758, 23.27], [3.711, 3.347, 22.784], [3.635, 5.156, 16.409], [4.842, 0.714, 11.223], [8.08, 7.009, 12.319], [-0.019, 8.368, 17.489], [9.018, 4.085, 17.595], [7.011, 9.655, 19.186], [7.65, 7.437, 16.665], [10.428, 6.46, 13.984], [4.969, 9.456, 11.992], [5.423, 9.742, 21.129], [5.587, 10.104, 15.532], [0.779, 2.344, 18.837], [8.86, 2.023, 13.983], [0.252, 4.859, 19.368], [8.58, 8.025, 14.958], [3.631, 3.511, 16.052], [5.151, 5.557, 17.258], [8.762, 6.442, 13.972], [7.655, 5.911, 15.57], [8.713, 9.077, 17.361], [6.05, 8.438, 16.113], [0.888, 7.487, 18.895], [1.8, 10.386, 15.585], [10.168, 2.763, 17.415], [1.172, 8.564, 16.086], [3.675, 9.759, 19.186], [4.464, 7.95, 13.115], [2.176, 5.566, 17.335], [3.657, 6.153, 14.852], [0.619, 3.401, 13.655]]}, "run_times": ["melt and quench of 2 cells with the learned potential PET-MAD, 64 runs (174 atoms): 3,138 to 5,772 s each on 4 vCPUs (AMD EPYC, Intel Xeon).", "r²SCAN relaxation, 128 runs (174 atoms): 139 to 947 s each on 16 vCPUs (AMD EPYC, Intel Xeon).", "HSE06 single point, 4 runs (174 atoms): 534 to 1,585 s each on 16 vCPUs (AMD EPYC, Intel Xeon)."]}